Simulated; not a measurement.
{"formula": "Cd", "space_group": "P6_3/mmc", "property": "the elastic constants, and the bulk, shear and Young's moduli", "method": {"name": "small strains, starting from the crystal as relaxed in r²SCAN", "program": "VASP 6.6.1", "run_in": "r²SCAN", "as_run": ["VASP strained the relaxed crystal, in r²SCAN."], "by_quantity": ["bulk modulus: r²SCAN, Hill's mean"], "in_general": "The cell is strained slightly along each independent direction, its atoms are relaxed, and the elastic constants are read from the stresses, in the ground state's own method and magnetic order. The moduli are Hill's means for a dense polycrystal at 0 K. They say how a perfect crystal gives at first, and nothing of when it yields or breaks. Our DFT code, VASP or ABINIT gives the forces and stresses, and our own scripts fit the constants to them. Outside our DFT code they also relax the atoms, and they correct VASP's stress for its cutoff."}, "notes": ["VASP strained the relaxed crystal, in r²SCAN."], "caution": "Some of these results are doubtful; see the notes after them.", "values": {"bulk_modulus_in_GPa": 50, "shear_modulus_in_GPa": 23, "Young's_modulus_in_GPa": 60}, "structure": {"cell": {"a": 2.963, "c": 5.778}, "sites": [["Cd", "2c", "1/3", "2/3", 0.25]], "relaxed_in": "r²SCAN", "starting_structure": "a measured one from the Crystallography Open Database"}, "notes_on_the_results": {"notes": ["Elastic constants in GPa (atoms relaxed under strains of about 2%, x along a and y in the plane of a and b): C₁₁ = 126, C₁₂ = 48.3, C₁₃ = 33.9, C₃₃ = 42.0, C₄₄ = 16.1.", "A polycrystal, by Hill's mean: bulk modulus 49.6 GPa, shear modulus 23.2 GPa, Young's modulus 60.1 GPa, Poisson's ratio 0.30. The crystal is so anisotropic that the mean is only a rough guide, since Reuss's and Voigt's bounds put the bulk modulus between 40.9 and 58.4 GPa."]}, "run_times": {"this_calculation": ["The learned potential PET-OMat, finite-difference Hessian to precondition DFT's relaxation, 4 runs (2 atoms): 1 to 7 s each on 4 vCPUs (Intel Xeon), summing to 16 s.", "VASP, r²SCAN relaxation in a fixed cell for the elastic constants, 2 runs (2 atoms, 10,206 k-points, 1 step): 54 s each on 16 vCPUs (AMD EPYC).", "VASP, r²SCAN relaxation in a fixed cell for the elastic constants, 2 runs (2 atoms, 10,206 k-points, 3 steps): 9.3 to 12 min each on 32 vCPUs.", "Together these used 12 vCPU-hours."]}}